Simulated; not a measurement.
{"formula": "CuMgPuSe3", "space_group": "P2_1/m", "property": "orbital make-up of the electronic states", "method": {"name": "r²SCAN, with Löwdin's projections of the states", "program": "our DFT code", "known_error": "In our tests on 61 crystals, our DFT code and VASP agreed within 0.05 eV on a centre and 1 point on a share nine times in ten, but another choice of orbitals often changes a share by 10 to 60% of itself, and typically moves a centre by 0.1 eV, or by 0.3 for an early metal's d and 0.7 for a metal's p."}, "notes": ["Our DFT code projects the states on free atoms' orbitals, made orthogonal by Löwdin's method, and our own script averages over energy, so counts and shares are approximate.", "A shell's centre is the mean energy of the middle 80% of its filled states, over all its element's atoms, and its marks are the means around their 10% and 90% points. Its count includes its share of the bonds, so a formally empty shell has one too.", "Energies are from the valence-band top, and states are counted down to −12 eV, or −17 for Pu 6d and Se 4p. A shell may have gaps between its marks, so its centre is a mean and needn't be a level. Weight in a distant band can pull a mark far out, and the centre too.", "In reality the 5f states of Pu are much changed by spin–orbit coupling and by correlation, which are left out, so their figures are only a rough guide.", "The shares of the highest filled and the lowest empty state are means over any states that are degenerate with them. Those within 0.3 eV can differ, since a flatter band nearby can outweigh that state.", "The rest of the states lies in shells that aren't named, such as most elements' outer s, or in no orbital, as between the atoms. Most metals' empty p shells aren't projected on, so their neighbours' counts and shares take in part of that weight.", "The d shell of Pu is wide enough to take in part of the neighbours' states, so its weight in the filled states can be too high.", "These states are calculated without spin–orbit coupling, which would split Se 4p, and could mix or swap the make-up of the band edges.", "The remaining notes are on the crystal's structure and ground state.", "A partly filled 5f shell has several states in r²SCAN, and a calculation can end in one that is up to 0.1 eV per atom above the lowest, with another gap and another ranking of the magnetic orders.", "r²SCAN puts the filled 5f levels of plutonium too high and the empty ones too low, so the real gap may be much wider than r²SCAN's.", "The ground state's two gaps alone don't show whether spin–orbit coupling has inverted the bands.", "r²SCAN can choose the wrong magnetic order, or give one to a crystal that really has none."], "caution": "The crystal's structure or ground state is in some doubt; see the notes after the results.", "values": {"filled_shells": {"Cu 3d": {"electrons_per_atom": 9.7, "centre_eV": -2.47, "lower_mark_eV": -4.0, "upper_mark_eV": -1.2}, "Pu 6d": {"electrons_per_atom": 2.1, "centre_eV": null, "lower_mark_eV": null, "upper_mark_eV": -1.5}, "Pu 5f": {"electrons_per_atom": 5.3, "centre_eV": -1.19, "lower_mark_eV": -2.3, "upper_mark_eV": -0.5}, "Se 4p": {"electrons_per_atom": 4.8, "centre_eV": -3.26, "lower_mark_eV": -5.2, "upper_mark_eV": -1.3}}, "shares_within_0.3_eV_of_the_valence_band_top_percent": {"Se 4p": 44, "Pu 5f": 27, "Cu 3d": 23, "Pu 6d": 4, "the rest": 2}, "shares_within_0.3_eV_of_the_conduction_band_bottom_percent": {"Pu 5f": 89, "Se 4p": 6, "Pu 6d": 2, "Cu 3d": 1, "the rest": 2}, "shares_of_the_highest_filled_state_percent": {"Se 4p": 52, "Cu 3d": 22, "Pu 5f": 20, "Pu 6d": 6, "the rest": 1}, "shares_of_the_lowest_empty_state_percent": {"Pu 5f": 98, "Se 4p": 1, "the rest": 1}, "other_spins_edge_below_the_valence_band_top_eV": 0.21, "other_spins_edge_above_the_conduction_band_bottom_eV": 1.04, "top_and_bottom_have_opposite_spins": false}, "structure": {"cell": {"a": 8.051, "b": 3.936, "c": 8.618, "beta": 102.57}, "sites": [["Cu", "2e", 0.0767, 0.25, 0.0715], ["Mg", "2e", 0.6594, 0.25, 0.6618], ["Pu", "2e", 0.182, 0.25, 0.7333], ["Se", "2e", 0.1014, 0.25, 0.361], ["Se", "2e", 0.5745, 0.25, 0.3418], ["Se", "2e", 0.7584, 0.25, 0.9873]], "relaxed_in": "r²SCAN", "starting_structure": "a calculated one from the Alexandria database"}, "ground_state": {"method": "r²SCAN", "program": "our DFT code", "energy_above_hull_meV_per_atom": 15, "magnetic_order": "ferromagnetic", "kind_of_order_is_decided_in_this_method": false}, "notes_on_the_results": {"notes": ["Part of Pu 6d lies far down, among the s bands, which pull its lower mark down to −13.4 eV, and can pull its centre too, which comes out at −5.15 eV, so neither is given as a value.", "The remaining notes are on the crystal's structure and ground state.", "The ground state's moments on plutonium are the spins alone, without the orbital moments that spin–orbit coupling brings. The real moments on plutonium, and their order, may be quite different, or they may vanish.", "The magnetic order is undecided, since the lowest states are too close to rank with confidence.", "The gap depends on the order: in r²SCAN and on the same k-points, another state, with opposed spins and no net moment, has a gap that is 0.06 eV wider."]}, "run_times": {"this_property": ["Our DFT code, r²SCAN single point with density of states (12 atoms, 128 k-points, 686-point k-mesh for the density of states, spin-polarised): 3.8 min on 16 vCPUs (Intel Xeon)."]}}